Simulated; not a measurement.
{"formula": "C12H24N2O2", "space_group": "P2_1/c", "property": "Bader charges", "method": {"name": "r²SCAN+rVV10, with Bader's analysis of the density", "program": "our DFT code", "known_error": "In our tests on over 100 crystals, our DFT code's and VASP's mean charges of an element differed by 0.01 e in the median, and by about 0.3 e at most, in perchlorates, where our DFT code's match a calculation with all the electrons."}, "notes": ["Sites are numbered by element in the order of the structure's list, and are given only where an element's atoms differ by 0.05 e or more.", "A Bader charge is not an oxidation state: in a salt it's usually smaller, and in an alloy it also counts how the atoms share the space.", "Our own script averages the atoms' charges, and gives any maximum of the density on a bond between two like atoms of a non-metal or metalloid to those atoms.", "The remaining notes are on the crystal's structure and ground state.", "In a crystal of molecules, the gap in r²SCAN+rVV10 was typically 35 to 45% narrower than by G₀W₀ in our tests."], "values": {"mean_charges_e": {"C": 0.21, "H": 0.09, "O": -1.22, "N": -1.13}, "charges_of_unlike_sites_e": {"C1": 0.35, "C2": 0.37, "C3": 0.57, "C4": 0.0, "C5": 0.0, "C6": 0.01, "H1": 0.42, "H2": 0.0, "H3": 0.61, "H4": 0.03, "H5": 0.0, "H6": 0.0, "H7": 0.0, "H8": 0.0, "H9": 0.0, "H10": 0.0, "H11": -0.01, "H12": 0.0}, "mean_basin_volumes_Å3": {"C": 7.6, "H": 6.1, "O": 16.1, "N": 11.2}}, "structure": {"cell": {"a": 10.945, "b": 7.54, "c": 7.219, "beta": 100.16}, "sites": [["C", "4e", 0.0568, 0.0404, 0.4697], ["C", "4e", 0.1932, 0.0171, 0.2373], ["C", "4e", 0.2277, 0.597, 0.5798], ["C", "4e", 0.3157, 0.029, 0.374], ["C", "4e", 0.3538, 0.5227, 0.5523], ["C", "4e", 0.4119, 0.0591, 0.2444], ["H", "4e", 0.0151, 0.5565, 0.7068], ["H", "4e", 0.0381, 0.1803, 0.4313], ["H", "4e", 0.1179, 0.7214, 0.3745], ["H", "4e", 0.1342, 0.0369, 0.5885], ["H", "4e", 0.1678, 0.1505, 0.1794], ["H", "4e", 0.2392, 0.7334, 0.6349], ["H", "4e", 0.3175, 0.1328, 0.4798], ["H", "4e", 0.3327, 0.5975, 0.9485], ["H", "4e", 0.3372, 0.0773, 0.9409], ["H", "4e", 0.4123, 0.6248, 0.5056], ["H", "4e", 0.4286, 0.2011, 0.2298], ["H", "4e", 0.5014, 0.4998, 0.8028], ["O", "4e", 0.1361, 0.595, 0.416], ["N", "4e", 0.0904, 0.561, 0.8132]], "relaxed_in": "r²SCAN+rVV10", "starting_structure": "a measured one from the Crystallography Open Database"}, "ground_state": {"method": "r²SCAN+rVV10", "program": "our DFT code", "energy_above_hull_meV_per_atom": 113, "magnetic_order": "none"}, "notes_on_the_results": {"notes": ["The remaining notes are on the crystal's structure and ground state.", "Its volume ends 6% smaller than in the measured structure from which it began. The calculation leaves out thermal and zero-point expansion."]}, "run_times": {"this_property": ["Our DFT code, r²SCAN+rVV10 single point with Bader charges (80 atoms, 75 k-points): 25 s on 16 vCPUs (AMD EPYC)."]}}